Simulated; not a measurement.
{"formula": "RbPSe6", "space_group": "Pca2_1", "property": "formation and cohesive energy", "units": {"formation energy": "eV per atom", "cohesive energy": "eV per atom"}, "notes": ["The measured volume is a single paper's, mostly at room temperature, and other papers' can differ from it by 1 or 2%.", "These energies are for 0 K, without zero-point motion, and without spin–orbit coupling unless their method names it.", "The starting structure is a measured one from the Crystallography Open Database, with 32 atoms in the primitive cell.", "A method without structure_from relaxed the crystal itself. Its time sums all of its runs on this crystal, with any search of magnetic orders. A method with structure_from starts from that ground state, whose runs its time leaves out, and so does one with relaxed_again_from, which then relaxes the crystal by its own method. Runs on elements and free atoms, which many crystals share, are mostly left out too. Machines differ, so like runs' times can differ severalfold. K-points are counted before symmetry."], "caution": "Some of these results are doubtful; see the notes after them.", "calculated": {"the local density approximation": [{"method": "LDA", "program": "our DFT code", "notes": ["Its PAW files were made for PBE, and in tests two programs' LDA formation energies typically differed by 0.01 eV per atom, and by 0.02 in oxides."], "values": {"formation energy": -0.33}, "volume_above_measured_percent": -9.5, "vCPU_hours": 1.1, "longest_run": "Our DFT code, LDA relaxation (32 atoms, 12 k-points, 12 steps): 81 s on 16 vCPUs (AMD EPYC)"}], "GGAs": [{"method": "AM05", "program": "VASP 6.6.1", "values": {"formation energy": -0.354}, "volume_above_measured_percent": 6.7}, {"method": "BLYP", "program": "our DFT code", "caution": "Some of these results are doubtful; see the notes after them.", "values": {"formation energy": -0.341}, "volume_above_measured_percent": 100.0, "vCPU_hours": 1.4, "longest_run": "Our DFT code, BLYP relaxation (32 atoms, 12 k-points, 27 steps): 3.0 min on 16 vCPUs (AMD EPYC)"}, {"method": "PBE", "program": "VASP 6.6.1", "values": {"formation energy": -0.354}, "volume_above_measured_percent": 11.4}, {"method": "PBE", "program": "our DFT code", "values": {"formation energy": -0.355}, "volume_above_measured_percent": 11.4, "vCPU_hours": 1.4, "longest_run": "Our DFT code, PBE relaxation (32 atoms, 12 k-points, 14 steps): 97 s on 16 vCPUs (AMD EPYC)"}, {"method": "PBEsol", "program": "our DFT code", "values": {"formation energy": -0.335}, "volume_above_measured_percent": -2.6, "vCPU_hours": 1.1, "longest_run": "Our DFT code, PBEsol relaxation (32 atoms, 12 k-points, 12 steps): 61 s on 16 vCPUs (AMD EPYC)"}, {"method": "PBEsol", "program": "VASP 6.6.1", "values": {"formation energy": -0.333}, "volume_above_measured_percent": -2.7}, {"method": "revPBE", "program": "our DFT code", "caution": "Some of these results are doubtful; see the notes after them.", "values": {"formation energy": -0.33}, "volume_above_measured_percent": 54.3, "vCPU_hours": 1.6, "longest_run": "Our DFT code, revPBE relaxation (32 atoms, 12 k-points, 20 steps): 2.7 min on 16 vCPUs (AMD EPYC)"}, {"method": "RPBE", "program": "our DFT code", "caution": "Some of these results are doubtful; see the notes after them.", "values": {"formation energy": -0.325}, "volume_above_measured_percent": 49.3, "vCPU_hours": 1.2, "longest_run": "Our DFT code, RPBE single point with band energies (32 atoms, 12 k-points, bands at 47 k-points): 2.0 min on 16 vCPUs (Intel Xeon)"}], "GGAs with dispersion forces": [{"method": "BEEF-vdW", "program": "VASP 6.6.1", "values": {"formation energy": -0.358}, "volume_above_measured_percent": 13.0}, {"method": "optB86b-vdW", "program": "VASP 6.6.1", "values": {"formation energy": -0.341}, "volume_above_measured_percent": -2.1}, {"method": "optB88-vdW", "program": "VASP 6.6.1", "values": {"formation energy": -0.347}, "volume_above_measured_percent": 0.2}, {"method": "PBE+D3", "program": "our DFT code", "values": {"formation energy": -0.336}, "volume_above_measured_percent": -3.3, "vCPU_hours": 1.2, "longest_run": "Our DFT code, PBE+D3 single point with band energies (32 atoms, 12 k-points, bands at 47 k-points): 85 s on 16 vCPUs (Intel Xeon)"}, {"method": "rev-vdW-DF2", "program": "VASP 6.6.1", "values": {"formation energy": -0.332}, "volume_above_measured_percent": -1.7}, {"method": "revPBE+D3", "program": "our DFT code", "values": {"formation energy": -0.316}, "volume_above_measured_percent": -6.0, "vCPU_hours": 1.1, "longest_run": "Our DFT code, revPBE+D3 relaxation (32 atoms, 12 k-points, 10 steps): 87 s on 16 vCPUs (Intel Xeon)"}, {"method": "rVV10", "program": "VASP 6.6.1", "values": {"formation energy": -0.322}, "volume_above_measured_percent": 1.4}, {"method": "vdW-DF-cx", "program": "VASP 6.6.1", "values": {"formation energy": -0.332}, "volume_above_measured_percent": -3.8}, {"method": "vdW-DF2", "program": "VASP 6.6.1", "values": {"formation energy": -0.333}, "volume_above_measured_percent": 12.7}, {"method": "vdW-DF3-opt2", "program": "VASP 6.6.1", "values": {"formation energy": -0.329}, "volume_above_measured_percent": -3.4}], "meta-GGAs": [{"method": "LAK", "program": "VASP 6.6.1", "values": {"formation energy": -0.401}, "volume_above_measured_percent": 8.9}, {"method": "MS2", "program": "VASP 6.6.1", "values": {"formation energy": -0.381}, "volume_above_measured_percent": 3.7}, {"method": "revTPSS", "program": "VASP 6.6.1", "notes": ["In our tests this functional took one or more elements, which it isn't run on, to energies that seem too low by over 0.1 eV per atom. A compound could do the same."], "values": {"formation energy": -0.374}, "volume_above_measured_percent": 4.3}, {"method": "r²SCAN", "program": "our DFT code", "values": {"formation energy": -0.423, "cohesive energy": 2.84}, "volume_above_measured_percent": 5.8, "vCPU_hours": 1.5, "longest_run": "Our DFT code, r²SCAN single point with band energies (32 atoms, 12 k-points, bands at 47 k-points): 1.9 min on 16 vCPUs (Intel Xeon)"}, {"method": "r²SCAN", "program": "VASP 6.6.1", "values": {"formation energy": -0.422, "cohesive energy": 2.84}, "volume_above_measured_percent": 5.7}, {"method": "r²SCAN", "program": "ABINIT 10.8.3", "values": {"formation energy": -0.419}, "volume_above_measured_percent": 5.7}, {"method": "r²SCAN+D3", "program": "our DFT code", "values": {"formation energy": -0.421}, "volume_above_measured_percent": 0.0, "vCPU_hours": 1.5, "longest_run": "Our DFT code, r²SCAN+D3 single point (32 atoms, 12 k-points, spin-polarised): 62 s on 16 vCPUs (Intel Xeon)"}, {"method": "r²SCAN+D4", "program": "our DFT code", "values": {"formation energy": -0.414}, "volume_above_measured_percent": 3.3, "vCPU_hours": 1.5, "longest_run": "Our DFT code, r²SCAN+D4 single point with band energies (32 atoms, 12 k-points, bands at 47 k-points): 60 s on 16 vCPUs (AMD EPYC)"}, {"method": "r²SCAN+rVV10", "program": "our DFT code", "values": {"formation energy": -0.418, "cohesive energy": 2.99}, "volume_above_measured_percent": -0.4, "vCPU_hours": 1.6, "longest_run": "Our DFT code, r²SCAN+rVV10 relaxation (32 atoms, 12 k-points, 11 steps): 58 s on 16 vCPUs (AMD EPYC)"}], "hybrid functionals": [{"method": "B3LYP", "program": "our DFT code", "caution": "Some of these results are doubtful; see the notes after them.", "values": {"formation energy": -0.384}, "volume_above_measured_percent": 29.0, "vCPU_hours": 5.0, "longest_run": "Our DFT code, B3LYP relaxation (32 atoms, 8 k-points, 13 steps): 4.7 min on 32 vCPUs (AMD EPYC)"}, {"method": "HSE06", "program": "our DFT code", "values": {"formation energy": -0.394}, "volume_above_measured_percent": 10.0, "vCPU_hours": 4.1, "longest_run": "Our DFT code, HSE06 relaxation (32 atoms, 8 k-points, 10 steps): 4.1 min on 32 vCPUs (Intel Xeon)"}, {"method": "HSE06", "program": "VASP 6.6.1", "values": {"formation energy": -0.396}, "volume_above_measured_percent": 9.9}, {"method": "HSE06+D3", "program": "our DFT code", "values": {"formation energy": -0.409}, "volume_above_measured_percent": -6.4, "vCPU_hours": 3.1, "longest_run": "Our DFT code, HSE06+D3 relaxation (32 atoms, 8 k-points, 7 steps): 2.2 min on 32 vCPUs (AMD EPYC)"}, {"method": "HSEsol", "program": "our DFT code", "values": {"formation energy": -0.401}, "volume_above_measured_percent": -0.5, "vCPU_hours": 13, "longest_run": "Our DFT code, HSEsol relaxation (32 atoms, 8 k-points, 7 steps): 16 min on 32 vCPUs (AMD EPYC)"}, {"method": "PBE0", "program": "our DFT code", "values": {"formation energy": -0.399}, "volume_above_measured_percent": 9.7, "vCPU_hours": 3.0, "longest_run": "Our DFT code, PBE0 relaxation (32 atoms, 8 k-points, 8 steps): 2.2 min on 32 vCPUs (AMD EPYC)"}, {"method": "r²SCAN0", "program": "our DFT code", "values": {"formation energy": -0.445}, "volume_above_measured_percent": 5.8, "vCPU_hours": 4.9, "longest_run": "Our DFT code, r²SCAN0 relaxation (32 atoms, 8 k-points, 9 steps): 4.2 min on 32 vCPUs (Intel Xeon)"}, {"method": "r²SCANh", "program": "our DFT code", "values": {"formation energy": -0.433}, "volume_above_measured_percent": 5.8, "vCPU_hours": 3.3, "longest_run": "Our DFT code, r²SCANh relaxation (32 atoms, 8 k-points, 8 steps): 2.8 min on 32 vCPUs (Intel Xeon)"}]}, "without_a_value": [{"methods": ["SCAN in VASP"], "why": "Our set-up doesn't run it."}, {"methods": ["r²SCAN-L in VASP"], "why": "Our set-up doesn't run it."}, {"methods": ["OFR2 in VASP"], "why": "Our set-up doesn't run it."}], "notes_on_the_results": {"notes_on_several_methods": [{"methods": "all", "note": "Its formation energy is from bcc Rb (space group Im-3m), black P (space group Cmce; measured enthalpies usually start from red P or else from white P, which lies higher) and trigonal Se (space group P3_121)."}, {"methods": ["BLYP", "revPBE", "RPBE", "B3LYP"], "note": "Its relaxation moved far from the starting structure, so its bonding may differ from the real crystal's."}]}}